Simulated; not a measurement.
{"formula": "KMoH2Cl8", "space_group": "P-1", "property": "band gap", "method": {"name": "HSE06, without phonons or spin–orbit coupling", "program": "dft", "known_error": "In our one test on a magnet of a 4d or 5d metal HSE06's gap was about 2 eV wider than the measured one, and in 44 magnetic insulators of 3d metals it missed by 0.7 eV on average."}, "notes": ["The least direct gap is taken within one spin.", "HSE06's band edges were sought on its k-mesh, at points where the ground state's bands lie at or near their edges, and where its own levels pointed to a narrower gap. So a place that symmetry doesn't fix is usually taken from those bands, and is only rough.", "An atomic sphere holds only a third to three quarters of a 4d or 5d ion's spin.", "Coordinates of k are in the reciprocal axes of the conventional cell.", "The remaining notes are on the crystal's structure and ground state.", "r²SCAN+U+rVV10 can choose the wrong magnetic order, or give one to a crystal that really has none."], "caution": "The crystal's structure or ground state is in some doubt; see the notes after the results.", "structure": {"cell": {"a": 6.147, "b": 6.844, "c": 7.71, "alpha": 72.32, "beta": 83.74, "gamma": 88.23}, "sites": [["K", "1a", 0, 0, 0], ["Mo", "1g", 0, 0.5, 0.5], ["H", "2i", 0.3415, 0.2827, 0.1894], ["Cl", "2i", 0.195, 0.5702, 0.2011], ["Cl", "2i", 0.1632, 0.1733, 0.5856], ["Cl", "2i", 0.2829, 0.6341, 0.5966], ["Cl", "2i", 0.4116, 0.1129, 0.1581]], "relaxed_in": "r²SCAN+U+rVV10 (U = 2.7 eV on Mo)", "starting_structure": "a calculated one from the Alexandria database"}, "values": {"band_gap_eV": 1.56, "gap_type": "indirect", "valence_top_at": "near k = (0.27, 0.14, −0.35)", "conduction_bottom_at": "Γ", "least_direct_gap_eV": 1.59, "least_direct_gap_at": "zone-boundary point k = (0, 0, 0.5)", "sizes_of_the_largest_moments_within_atomic_spheres_μB": {"Mo": 0.69}}, "ground_state": {"method": "r²SCAN+U+rVV10", "program": "dft", "energy_above_hull_meV_per_atom": 31, "band_gap_eV": 1.07, "magnetic_order": "ferromagnetic", "kind_of_order_is_decided_in_this_method": false}, "notes_on_the_results": {"notes": ["Both edges belong to the majority spin.", "The remaining notes are on the crystal's structure and ground state.", "Started from a learned potential's guess instead, DFT relaxes the crystal into another form, with space group P-1 and 23.51 Å³ per atom, which is 15 meV per atom lower, and which the energy above the hull doesn't count.", "The magnetic order is undecided, since the lowest states are too close to rank with confidence.", "The gap depends on the order: in r²SCAN+U+rVV10 and on the same k-points, another state, with opposed spins and no net moment, has a gap that is 0.07 eV wider.", "The gap in r²SCAN+U+rVV10 may be too narrow, but a U on Mo or W can also open a gap in a crystal that is really a metal."]}, "run_times": {"this_property": ["HSE06 single point with band energies, 2 runs (12 atoms, 24 k-points, bands at 8 k-points, spin-polarised): 17 to 51 s each on 16 vCPUs.", "PBEsol+U single point, 2 runs (12 atoms, 12 k-points, spin-polarised): 7 to 9 s each on 4 vCPUs (Intel Xeon).", "PBEsol+U search for the lowest filling of the orbitals (12 atoms, 12 k-points, spin-polarised, light settings): 60 s on 4 vCPUs (Intel Xeon).", "Together these used 23 vCPU-minutes."]}}